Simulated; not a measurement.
{"formula": "TlS", "space_group": "I4/mcm", "property": "relaxed structure and ground state", "method": {"name": "revPBE+D3", "program": "dft", "in_general": "The crystal is relaxed with density functional theory in a plane-wave PAW code, using revPBE+D3, with spin. That is revPBE, a GGA functional, with the D3(BJ) correction for dispersion forces. DFT starts from a learned potential's guess (PET-MAD or PET-OMat) where that lies near the starting structure, and from the starting structure too where the guess goes far. A few collinear magnetic orders are tried wherever a moment survives, and the relaxation keeps the starting symmetry unless such an order lowers it. All this is at 0 K, for perfectly ordered crystals, without zero-point energy, spin–orbit coupling or a Hubbard U.", "caveats": ["Spin–orbit coupling, which is left out, may narrow or close this gap. In our tests on 202 insulators with thallium, pooled over methods from PBE and r²SCAN to hybrids and G₀W₀, it took 0.15 eV off the gap in the median, and up to 1.0."]}, "structure": {"cell": {"a": 7.738, "c": 6.868}, "sites": [["Tl", "4a", 0, 0, 0.25], ["Tl", "4b", 0, 0.5, 0.25], ["S", "8h", 0.1767, 0.6767, 0]], "relaxed_in": "revPBE+D3", "starting_structure": "a measured one from the Crystallography Open Database", "before_relaxation": {"space_group": "I4/mcm", "cell": {"a": 7.786, "c": 6.8}, "sites": [["Tl", "4a", 0, 0, 0.25], ["Tl", "4b", 0, 0.5, 0.25], ["S", "8h", 0.179, 0.679, 0]]}}, "values": {"volume_Å3_per_atom": 25.7, "density_g_per_cm3": 7.64, "formation_energy_eV_per_atom": -0.271, "band_gap_eV": 0.33, "least_direct_gap_eV": 0.91, "magnetic_order": "none"}, "measured": ["Measured at an unlisted temperature: a = 7.786 Å and c = 6.800 Å (Hahn and Klingler, Zeitschrift für anorganische und allgemeine Chemie 260, 110, 1949; COD 1538054). The relaxed volume is 0.2% smaller. In the measured cell, the relaxed fractional coordinates put every atom within 0.03 Å of its measured place."], "notes_on_the_results": {"notes": ["Relaxed TlS: space group I4/mcm, 8 atoms in the primitive cell, 25.70 Å³ per atom, 7.64 g/cm³", "Neighbours: Tl1 has 8 S at 3.33 Å and 2 Tl at 3.43 Å. Tl2 has 4 S at 2.59 Å [TlS₄ tetrahedron, angles 97 to 116°]. S has 6 Tl (2 at 2.59 and 4 at 3.33 Å, the nearest two 83° apart).", "Formation energy: −0.271 eV per atom, from hcp Tl (space group P6_3/mmc) and orthorhombic S₈ (space group Fddd).", "Magnetism: no moments survive from a start with parallel spins.", "Band gap (revPBE+D3): 0.33 eV, indirect, from the zone-boundary point k = (1, 0, 0) to a point near k = (0.5, 0.5, 0.26). The least direct gap is 0.91 eV, at a point near k = (0, 0, 0.86). Spin–orbit coupling, which is left out, may narrow or close this gap. In our tests on 202 insulators with thallium, pooled over methods from PBE and r²SCAN to hybrids and G₀W₀, it took 0.15 eV off the gap in the median, and up to 1.0. Here k is in the reciprocal axes of the conventional cell."]}, "run_times": {"this_calculation": ["revPBE+D3 single point (8 atoms, 45 k-points, spin-polarised): 13 s on 4 vCPUs (Intel Xeon).", "revPBE+D3 relaxation, 3 runs (8 atoms): from 19 s (5×5×5 k-mesh, 4 steps) to 20 s (192 k-points, 3 steps) on 4 vCPUs (Intel Xeon), summing to 59 s.", "revPBE+D3 single point with band energies, 4 runs (8 atoms, 5×5×5 k-mesh): from 4 s (bands at 12 k-points) to 9 s (bands at 67 k-points) on 4 vCPUs (Intel Xeon), summing to 26 s.", "s-dftd3, D3 dispersion energies at several volumes (8 atoms): 2 s on 4 vCPUs (AMD EPYC).", "Together these used 6.7 vCPU-minutes."]}}